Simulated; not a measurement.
{"formula": "AgCd2GaS4", "space_group": "Pmn2_1", "property": "relaxed structure and ground state", "method": {"name": "PBEsol", "program": "VASP 6.6.1", "in_general": "The crystal is relaxed with density functional theory in VASP, a plane-wave PAW code, using PBEsol, a GGA functional, with spin. DFT starts from a learned potential's guess (PET-MAD or PET-OMat) where that lies near the starting structure, and from the starting structure too where the guess goes far. A few collinear magnetic orders are tried wherever a moment survives, and the relaxation keeps the starting symmetry unless such an order lowers it. All this is at 0 K, for perfectly ordered crystals, without zero-point energy, spin–orbit coupling, a Hubbard U or long-range dispersion forces. VASP gives the energies, forces and stresses, and our own optimiser moves the atoms and the cell, with the stress corrected for the finite cutoff."}, "values": {"volume_Å3_per_atom": 22.83, "density_g_per_cm3": 4.83, "formation_energy_eV_per_atom": -0.573, "band_gap_eV": 1.02, "least_direct_gap_eV": 1.02, "magnetic_order": "none"}, "structure": {"cell": {"a": 8.068, "b": 6.884, "c": 6.576}, "sites": [["Ag", "2a", 0, 0.1586, 0], ["Cd", "4b", 0.2472, 0.325, 0.4961], ["Ga", "2a", 0, 0.8234, 0.5005], ["S", "2a", 0, 0.1358, 0.6189], ["S", "2a", 0, 0.824, 0.1531], ["S", "4b", 0.2364, 0.6748, 0.6128]], "relaxed_in": "PBEsol", "starting_structure": "a measured one from the Crystallography Open Database", "before_relaxation": {"space_group": "Pmn2_1", "cell": {"a": 8.139, "b": 6.939, "c": 6.601}, "sites": [["Ag", "2a", 0, 0.161, 0], ["Cd", "4b", 0.2477, 0.3264, 0.4972], ["Ga", "2a", 0, 0.8257, 0.5002], ["S", "2a", 0, 0.1394, 0.6132], ["S", "2a", 0, 0.8222, 0.1461], ["S", "4b", 0.2357, 0.6725, 0.6132]]}}, "measured": ["Measured at an unlisted temperature: a = 8.139 Å, b = 6.939 Å and c = 6.601 Å (Pervukhina et al., Acta Crystallographica E, 2005; COD 2205826). The relaxed volume is 2.0% smaller. In the measured cell, the relaxed fractional coordinates put every atom within 0.04 Å of its measured place."], "notes_on_the_results": {"notes": ["Relaxed AgCd₂GaS₄: space group Pmn2_1, 16 atoms in the primitive cell, 22.83 Å³ per atom, 4.83 g/cm³", "Neighbours: Ag has 4 S (2 at 2.51 and 2 at 2.53 Å) [AgS₄ tetrahedron, angles 107 to 115°]. Cd has 4 S (1 at 2.51, 2 at 2.52 and 1 at 2.53 Å) [CdS₄ tetrahedron]. Ga has 4 S (1 at 2.28 and 3 at 2.29 Å) [GaS₄ tetrahedron]. S1 has 1 Ga at 2.29 Å, 1 Ag at 2.51 Å and 2 Cd at 2.52 Å. S2 has 1 Ga at 2.28 Å, 2 Cd at 2.51 Å and 1 Ag at 2.51 Å. S3 has 1 Ga at 2.29 Å, 2 Cd at 2.52 and 2.53 Å and 1 Ag at 2.53 Å. The shortest Ag–Cd distance is 3.90 Å, Cd–Ga 3.97 Å and Cd–Cd 3.99 Å.", "Formation energy: −0.573 eV per atom, from fcc Ag (space group Fm-3m), hcp Cd (space group P6_3/mmc), α-Ga (space group Cmce) and orthorhombic S₈ (space group Fddd).", "Magnetism: no moments survive from a start with parallel spins.", "Band gap (PBEsol): 1.02 eV, direct, at Γ."]}, "run_times": {"this_calculation": ["VASP, PBEsol single point, 2 runs (16 atoms): 68 s (72 k-points) and 91 s (3×3×3 k-mesh, spin-polarised, light settings) on 32 vCPUs.", "The learned potential PET-OMat, finite-difference Hessian to precondition DFT's relaxation (16 atoms): 9 s on 4 vCPUs (AMD EPYC).", "VASP, PBEsol relaxation (16 atoms, 3×3×3 k-mesh, 4 steps): 77 s on 32 vCPUs (Intel Xeon).", "VASP, PBEsol single point with band energies (16 atoms, 36 k-points, bands at 70 k-points): 91 s on 32 vCPUs (Intel Xeon).", "Together these used 2.9 vCPU-hours."]}}